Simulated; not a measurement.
{"formula": "K2BeCl4", "space_group": "P2_1/m", "property": "spin–orbit splittings at the band edges", "method": {"name": "r²SCAN with spin–orbit coupling", "program": "dft", "known_error": "In our tests on 11 semiconductors with no atom heavier than tellurium, r²SCAN's split-off energies were typically 5% under the measured ones (in Carrier and Wei, arXiv:cond-mat/0403409), while its gaps are usually too narrow, and its spin splittings have had only one test against measurement (Sakano et al., arXiv:1205.3005)."}, "notes": ["The bands, and so the gap, were made self-consistent with spin–orbit coupling, with no atom moved.", "The crystal has an inversion, which with time reversal keeps every level twofold, so no band's spins are split.", "Coordinates of k are in the reciprocal axes of the conventional cell.", "The remaining notes are on the crystal's structure and ground state.", "The gap of a halide in r²SCAN+rVV10 is typically 25 to 35% too narrow, by our tests."], "values": {"r²SCAN_gap_without_the_coupling_eV": 6.36, "r²SCAN_gap_with_the_coupling_eV": 6.36, "valence_top_at": "near k = (0.42, 0, −0.58)", "conduction_bottom_at": "Γ", "valence_spin_splitting_meV": 0, "valence_spin_splitting_coefficient_α_eV_Å": 0, "conduction_spin_splitting_meV": 0, "conduction_spin_splitting_coefficient_α_eV_Å": 0}, "structure": {"cell": {"a": 6.373, "b": 6.702, "c": 8.732, "beta": 109.7}, "sites": [["K", "2e", 0.1764, 0.25, 0.4077], ["K", "2e", 0.3053, 0.25, 0.9679], ["Be", "2e", 0.6892, 0.25, 0.7787], ["Cl", "2e", 0.847, 0.25, 0.0274], ["Cl", "2e", 0.9078, 0.25, 0.6557], ["Cl", "4f", 0.5092, 0.5072, 0.2803]], "relaxed_in": "r²SCAN+rVV10", "starting_structure": "a calculated one from the Open Quantum Materials Database"}, "ground_state": {"method": "r²SCAN+rVV10", "program": "dft", "energy_above_hull_meV_per_atom": 0, "magnetic_order": "none"}, "notes_on_the_results": {"notes": ["Without the coupling, neither edge is a threefold level that lies clear of the other bands, so no split-off energy is given."]}, "run_times": {"this_property": ["r²SCAN single point (14 atoms, 24 k-points): 11 s on 4 vCPUs (Intel Xeon).", "r²SCAN single point (14 atoms, 120 k-points): 5 s on 16 vCPUs (AMD EPYC).", "r²SCAN single point with band energies (14 atoms, 24 k-points, bands at 86 k-points): 6 s on 16 vCPUs (AMD EPYC).", "r²SCAN single point with band energies (14 atoms, 24 k-points, bands at 16 k-points): 13 s on 4 vCPUs (Intel Xeon).", "r²SCAN+SOC single point with band energies (14 atoms, 24 k-points, with a search for the band edges over many further k-points): 26 s on 16 vCPUs (Intel Xeon).", "Together these used 11 vCPU-minutes."]}}